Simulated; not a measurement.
{"series": "added H (3/4 for each (1×1) cell), on bare close-packed faces of the class: metal", "what_changes": "the material, and with it the slab's cell and thickness", "about": "These values are gathered from the members' own records, and the series may have further members that aren't given here. A pair of members is compared in the methods that have both. The methods disagree on it if two put it in opposite orders, each by more than any stated margin, and it's otherwise too close to tell if one is within that margin. Signs are counted likewise. A percentage is null where the mean size is within the margin. Agreement between methods doesn't show that they're right.", "quantities": [{"quantity": "the mean energy of 1/2 H₂(g) → H(surface), in eV", "methods_and_checks": [{"for": ["bare Ag(111), at 10.4 per nm²", "bare Al(111), at 10.9 per nm²", "bare Cu(111), at 13.7 per nm²", "bare Ir(111), at 11.8 per nm²", "bare Pd(111), at 11.4 per nm²", "bare Pt(111), at 11.2 per nm²", "bare Rh(111), at 12.1 per nm²", "bare Ru(0001), at 11.9 per nm²"], "about": "r²SCAN+rVV10, on the lowest structures that a search on learned potentials and DFT's relaxations found. A mean or a change counts from the starting surface. RPBE and rev-vdW-DF2 are single points on the r²SCAN+rVV10 structures and lattice, and of those only rev-vdW-DF2 has dispersion. The cell keeps the untreated lattice, so a modified layer can be strained. Energies have no zero-point, thermal or spin–orbit terms, and none is a barrier. Against measurements, r²SCAN+rVV10 overbound atoms on metals by a mean 12% of their bonds (28% for halogens), where RPBE erred by 5%, and its shifts of levels were off by 38%. Both missed our marks."}, {"for": ["bare Co(0001), at 14.3 per nm²", "bare Ni(111), at 14.4 per nm²"], "about": "r²SCAN+rVV10, on the lowest structures that a search on learned potentials and DFT's relaxations found. A mean or a change counts from the starting surface. The cell keeps the untreated lattice, so a modified layer can be strained. Energies have no zero-point, thermal or spin–orbit terms, and none is a barrier. Against measurements, r²SCAN+rVV10 overbound atoms on metals by a mean 12% of their bonds (28% for halogens), where RPBE erred by 5%, and its shifts of levels were off by 38%. Both missed our marks."}], "members": [{"member": "bare Ag(111), at 10.4 per nm²", "note": "The added atoms lie on the surface, and break none of its back bonds.", "r²SCAN+rVV10": 0.1, "RPBE": 0.35, "rev-vdW-DF2": 0.19}, {"member": "bare Al(111), at 10.9 per nm²", "note": "Back bonds broken in the cell: 8. Added atoms that lie beneath a neighbour: 3. Atoms other than H, N, O, S and halogens that lie over 1.2 Å from the starting places that they best match: 1 Al (up to 5.0 Å; 1 lifted by over 1.5 Å, and at most 2.5). New bonds among the surface's own atoms: 1 Al–Al.", "r²SCAN+rVV10": 0.08, "RPBE": 0.21, "rev-vdW-DF2": 0.09}, {"member": "bare Co(0001), at 14.3 per nm²", "note": "The added atoms lie on the surface, and break none of its back bonds.", "r²SCAN+rVV10": -0.56, "RPBE": -0.33, "rev-vdW-DF2": -0.49}, {"member": "bare Cu(111), at 13.7 per nm²", "note": "The added atoms lie on the surface, and break none of its back bonds.", "r²SCAN+rVV10": -0.33, "RPBE": -0.03, "rev-vdW-DF2": -0.17}, {"member": "bare Ir(111), at 11.8 per nm²", "note": "The added atoms lie on the surface, and break none of its back bonds.", "r²SCAN+rVV10": -0.57, "RPBE": -0.31, "rev-vdW-DF2": -0.46}, {"member": "bare Ni(111), at 14.4 per nm²", "note": "The added atoms lie on the surface, and break none of its back bonds. Its own record lists a doubt.", "r²SCAN+rVV10": -0.56, "RPBE": -0.33, "rev-vdW-DF2": -0.52}, {"member": "bare Pd(111), at 11.4 per nm²", "note": "The added atoms lie on the surface, and break none of its back bonds. Its own record lists a doubt.", "r²SCAN+rVV10": -0.59, "RPBE": -0.32, "rev-vdW-DF2": -0.5}, {"member": "bare Pt(111), at 11.2 per nm²", "note": "The added atoms lie on the surface, and break none of its back bonds. Its own record lists a doubt.", "r²SCAN+rVV10": -0.55, "RPBE": -0.33, "rev-vdW-DF2": -0.45}, {"member": "bare Rh(111), at 12.1 per nm²", "note": "The added atoms lie on the surface, and break none of its back bonds. Its own record lists a doubt.", "r²SCAN+rVV10": -0.61, "RPBE": -0.33, "rev-vdW-DF2": -0.49}, {"member": "bare Ru(0001), at 11.9 per nm²", "note": "The added atoms lie on the surface, and break none of its back bonds.", "r²SCAN+rVV10": -0.68, "RPBE": -0.42, "rev-vdW-DF2": -0.57}], "agreement": {"margin": 0.03, "RPBE against r²SCAN+rVV10": {"on_each_member's_sign": {"agree": 9, "disagree": 0, "too_close_to_tell": 1}, "on_each_pair's_order": {"agree": 29, "disagree": 0, "too_close_to_tell": 16}, "mean_difference": 0.243, "mean_absolute_difference_as_percent_of_the_mean_size": 52.5, "mean_absolute_difference_in_changes_between_members_as_percent_of_their_mean_size": 17.0}, "rev-vdW-DF2 against r²SCAN+rVV10": {"on_each_member's_sign": {"agree": 10, "disagree": 0}, "on_each_pair's_order": {"agree": 31, "disagree": 0, "too_close_to_tell": 14}, "mean_difference": 0.09, "mean_absolute_difference_as_percent_of_the_mean_size": 19.4, "mean_absolute_difference_in_changes_between_members_as_percent_of_their_mean_size": 16.5}}}, {"quantity": "the change of the work function, in eV", "methods_and_checks": [{"for": ["bare Ag(111), at 10.4 per nm²", "bare Cu(111), at 13.7 per nm²", "bare Ir(111), at 11.8 per nm²", "bare Pd(111), at 11.4 per nm²", "bare Pt(111), at 11.2 per nm²", "bare Rh(111), at 12.1 per nm²", "bare Ru(0001), at 11.9 per nm²"], "about": "r²SCAN+rVV10, on the lowest structures that a search on learned potentials and DFT's relaxations found. A mean or a change counts from the starting surface. RPBE and rev-vdW-DF2 are single points on the r²SCAN+rVV10 structures and lattice, and of those only rev-vdW-DF2 has dispersion. The cell keeps the untreated lattice, so a modified layer can be strained. Energies have no zero-point, thermal or spin–orbit terms, and none is a barrier. Against measurements, r²SCAN+rVV10 overbound atoms on metals by a mean 12% of their bonds (28% for halogens), where RPBE erred by 5%, and its shifts of levels were off by 38%. Both missed our marks."}, {"for": ["bare Al(111), at 10.9 per nm²"], "about": "r²SCAN+rVV10, on the lowest structures that a search on learned potentials and DFT's relaxations found. A mean or a change counts from the starting surface. RPBE and rev-vdW-DF2 are single points on the r²SCAN+rVV10 structures and lattice, and of those only rev-vdW-DF2 has dispersion. The cell keeps the untreated lattice, so a modified layer can be strained. Energies have no zero-point, thermal or spin–orbit terms, and none is a barrier. Against measurements, r²SCAN+rVV10 overbound atoms on metals by a mean 12% of their bonds (28% for halogens), where RPBE erred by 5%, and its shifts of levels were off by 38%. Both missed our marks. A rebuilt layer's shift of levels depends on the structure that its search ended in, which all the methods share. In 76 such layers a second search moved it by a mean 22% (0.24 eV) in r²SCAN+rVV10, and by up to 2 eV, with a change of sign. It moved 78 plain overlayers' shifts by a mean 4%, and seven of those by 0.05 to 0.5 eV."}, {"for": ["bare Co(0001), at 14.3 per nm²", "bare Ni(111), at 14.4 per nm²"], "about": "r²SCAN+rVV10, on the lowest structures that a search on learned potentials and DFT's relaxations found. A mean or a change counts from the starting surface. The cell keeps the untreated lattice, so a modified layer can be strained. Energies have no zero-point, thermal or spin–orbit terms, and none is a barrier. Against measurements, r²SCAN+rVV10 overbound atoms on metals by a mean 12% of their bonds (28% for halogens), where RPBE erred by 5%, and its shifts of levels were off by 38%. Both missed our marks."}], "members": [{"member": "bare Ag(111), at 10.4 per nm²", "r²SCAN+rVV10": 0.38, "RPBE": 0.37, "rev-vdW-DF2": 0.27}, {"member": "bare Al(111), at 10.9 per nm²", "r²SCAN+rVV10": 0.04, "RPBE": 0.09, "rev-vdW-DF2": 0.1}, {"member": "bare Co(0001), at 14.3 per nm²", "r²SCAN+rVV10": -0.07, "RPBE": -0.01, "rev-vdW-DF2": -0.05}, {"member": "bare Cu(111), at 13.7 per nm²", "r²SCAN+rVV10": 0.02, "RPBE": 0.04, "rev-vdW-DF2": -0.01}, {"member": "bare Ir(111), at 11.8 per nm²", "r²SCAN+rVV10": -0.09, "RPBE": -0.07, "rev-vdW-DF2": -0.18}, {"member": "bare Ni(111), at 14.4 per nm²", "note": "Its own record lists a doubt.", "r²SCAN+rVV10": 0.24, "RPBE": 0.04, "rev-vdW-DF2": -0.02}, {"member": "bare Pd(111), at 11.4 per nm²", "note": "Its own record lists a doubt.", "r²SCAN+rVV10": 0.21, "RPBE": 0.16, "rev-vdW-DF2": 0.09}, {"member": "bare Pt(111), at 11.2 per nm²", "note": "Its own record lists a doubt.", "r²SCAN+rVV10": -0.53, "RPBE": -0.49, "rev-vdW-DF2": -0.61}, {"member": "bare Rh(111), at 12.1 per nm²", "note": "Its own record lists a doubt.", "r²SCAN+rVV10": 0.08, "RPBE": 0.06, "rev-vdW-DF2": -0.02}, {"member": "bare Ru(0001), at 11.9 per nm²", "r²SCAN+rVV10": 0.04, "RPBE": 0.07, "rev-vdW-DF2": 0.0}], "agreement": {"margin": 0.03, "RPBE against r²SCAN+rVV10": {"on_each_member's_sign": {"agree": 8, "disagree": 0, "too_close_to_tell": 2}, "on_each_pair's_order": {"agree": 33, "disagree": 1, "too_close_to_tell": 11}, "mean_difference": -0.006, "mean_absolute_difference_as_percent_of_the_mean_size": 29.4, "mean_absolute_difference_in_changes_between_members_as_percent_of_their_mean_size": 28.6}, "rev-vdW-DF2 against r²SCAN+rVV10": {"on_each_member's_sign": {"agree": 6, "disagree": 0, "too_close_to_tell": 4}, "on_each_pair's_order": {"agree": 30, "disagree": 2, "too_close_to_tell": 13}, "mean_difference": -0.075, "mean_absolute_difference_as_percent_of_the_mean_size": 53.5, "mean_absolute_difference_in_changes_between_members_as_percent_of_their_mean_size": 36.8}}}]}